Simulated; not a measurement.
{"formula": "CoV2O6", "space_group": "P-1", "property": "lattice thermal conductivity", "of": {"temperature_K": 300}, "method": {"name": "the phonons' Boltzmann equation with three-phonon, four-phonon and isotope scattering but none by spins, and wave-like tunnelling between branches, on forces from r²SCAN+U", "program": "The DFT code, phono3py 4.13 and FourPhonon 1.3, with our own scripts for the force constants", "known_error": "In our test of r²SCAN near 300 K on 44 crystals that are bonded in three dimensions, it lay typically 13% above single crystals' measured values and 50% above polycrystals', and one in ten was off by a factor of 2. None of those was a metal or a magnet, or held hydrogen."}, "notes": ["The conductivity is a mean over directions, for the perfect lattice as it is at 0 K, whether or not that survives to this temperature.", "The force constants were fitted to the forces in 142 randomly displaced supercells, with Born charges found by perturbation theory with PBEsol+U, on the crystal as relaxed in that, with a U of 3.32 eV on Co and 2.4 eV on V.", "The forces are those of the ferromagnetic state that was calculated, at 0 K. Heat that the spins carry is left out, and so is their scattering of phonons. That scattering would lower the lattice's part, above all where the spins are disordered. In our test at 300 K, MnF₂, MnO and MnTe, and NiO and Fe₂O₃ with a U, came out at 0.7 to 1.4 times their measured conductivities, but Cr₂O₃ at 3.4 times.", "The strongest bonds set the cubic forces' share, which says little of a loosely held atom.", "The carriers' medians are weighted by the heat that each mode carries, and that of the free path needn't be the product of the other two. These medians follow whichever modes still carry the heat, so more scattering can raise them.", "Branches are counted from the lowest at each wavevector.", "The phonons' mesh has 225 wavevectors, and a listed mode's share of the heat is that of all its equivalent wavevectors together. The modes nearest Γ also stand for the longer waves that the mesh misses, so their shares, and those of the lowest frequencies, depend on the mesh.", "Tunnelling between branches is in the conductivity, and is left out of the shares of the heat and of the medians.", "An element's sites are numbered in the order in which the structure lists them.", "The heat capacity and the diffusivity too are the vibrations' alone.", "Wavevectors q are in the reciprocal axes of the conventional cell.", "The remaining notes are on the crystal's structure and ground state.", "In our tests on oxides, the gap in r²SCAN with a U missed measured ones by 0.5 eV on average, and was about as often too wide as too narrow.", "r²SCAN+U can choose the wrong magnetic order, or give one to a crystal that really has none."], "caution": "The crystal's structure or ground state is in some doubt; see the notes after the results.", "values": {"conductivity_W_per_m_K": 4.7, "conductivity_by_axis_W_per_m_K": {"a": 4.8, "b": 4.7, "c": 4.8}, "principal_conductivities_W_per_m_K": [3.8, 4.8, 5.6], "isotopically_pure_conductivity_W_per_m_K": 4.7, "conductivity_in_100_nm_grains_W_per_m_K": 3.6, "conductivity_by_axis_within_one_100_nm_grain_W_per_m_K": {"a": 3.7, "b": 3.4, "c": 3.6}, "frequency_below_which_heat_is_carried_in_100_nm_grains_cm-1": {"50%": 81, "90%": 255}, "percent_of_heat_by_the_lowest_three_branches_in_100_nm_grains": 64, "lattice_thermal_diffusivity_mm2_per_s": 1.7, "isochoric_heat_capacity_MJ_per_m3_K": 2.73, "heat_carriers": {"median_free_path_nm": 27, "median_speed_km_per_s": 3.4, "median_lifetime_ps": 6.7, "percent_of_heat_capacity_that_carries_half_the_heat": 0.7}, "frequency_below_which_heat_is_carried_cm-1": {"50%": 70, "90%": 208}, "percent_of_heat_by_frequency_cm-1": {"0 to 50": 31, "50 to 100": 41, "100 to 150": 12, "150 to 200": 5, "200 to 250": 3, "250 to 300": 2, "300 to 350": 2, "over 350": 4}, "percent_of_heat_by_branch": {"1": 23, "2": 29, "3": 21, "4": 4, "5": 3, "6": 2, "7 to 81": 19}, "modes_that_carry_the_most_heat": [{"branch": 3, "at": "q = (0, 1/5, 0)", "equivalent_wavevectors": 2, "frequency_cm-1": 63, "speed_km_per_s": 6.5, "lifetime_ps": 13, "percent_of_heat": 3.5}, {"branch": 2, "at": "q = (0, 0, 1/5)", "equivalent_wavevectors": 2, "frequency_cm-1": 32, "speed_km_per_s": 4.3, "lifetime_ps": 36, "percent_of_heat": 3.3}, {"branch": 3, "at": "q = (0, 0, 1/5)", "equivalent_wavevectors": 2, "frequency_cm-1": 48, "speed_km_per_s": 6.1, "lifetime_ps": 18, "percent_of_heat": 3.3}, {"branch": 3, "at": "q = (1/9, 0, 0)", "equivalent_wavevectors": 2, "frequency_cm-1": 49, "speed_km_per_s": 6.1, "lifetime_ps": 14, "percent_of_heat": 2.6}, {"branch": 1, "at": "q = (1/9, −1/5, 0)", "equivalent_wavevectors": 2, "frequency_cm-1": 42, "speed_km_per_s": 3.6, "lifetime_ps": 40, "percent_of_heat": 2.6}, {"branch": 2, "at": "q = (0, 1/5, 0)", "equivalent_wavevectors": 2, "frequency_cm-1": 35, "speed_km_per_s": 3.8, "lifetime_ps": 23, "percent_of_heat": 2.1}, {"branch": 2, "at": "q = (1/9, 0, 0)", "equivalent_wavevectors": 2, "frequency_cm-1": 29, "speed_km_per_s": 3.8, "lifetime_ps": 25, "percent_of_heat": 1.9}, {"branch": 2, "at": "q = (0, 1/5, −1/5)", "equivalent_wavevectors": 2, "frequency_cm-1": 41, "speed_km_per_s": 3.7, "lifetime_ps": 24, "percent_of_heat": 1.8}], "heat_capacity_weighted_anharmonic_linewidth_percent_of_frequency": 1.9, "cubic_forces_at_classical_thermal_displacements_percent_of_harmonic": 15, "four_phonon_percent_of_heat_carrying_phonons_scattering": 7, "tunnelling_percent_of_conductivity": 12}, "structure": {"cell": {"a": 4.799, "b": 7.198, "c": 8.866, "alpha": 102.11, "beta": 90.15, "gamma": 93.88}, "sites": [["Co", "1a", 0, 0, 0], ["Co", "2i", 0.0137, 0.0143, 0.6671], ["V", "2i", 0.1196, 0.5823, 0.7632], ["V", "2i", 0.4545, 0.7121, 0.1066], ["V", "2i", 0.4583, 0.7122, 0.4687], ["O", "2i", 0.1076, 0.8211, 0.8009], ["O", "2i", 0.172, 0.8446, 0.1405], ["O", "2i", 0.173, 0.8438, 0.48], ["O", "2i", 0.2029, 0.5237, 0.2536], ["O", "2i", 0.2981, 0.5252, 0.5858], ["O", "2i", 0.2976, 0.5273, 0.9224], ["O", "2i", 0.3412, 0.1686, 0.3936], ["O", "2i", 0.3443, 0.1676, 0.9897], ["O", "2i", 0.3654, 0.2171, 0.7011]], "relaxed_in": "r²SCAN+U (U = 2.3 eV on Co and 1 eV on V)", "starting_structure": "a measured one from the Crystallography Open Database"}, "ground_state": {"method": "r²SCAN+U", "program": "dft", "energy_above_hull_meV_per_atom": 0, "magnetic_order": "ferromagnetic", "kind_of_order_is_decided_in_this_method": false}, "notes_on_the_results": {"notes": ["The direction of the lowest principal value lies 41° from the normal to a and c.", "The conductivity would be 6% higher without four-phonon scattering, and unchanged in the relaxation-time approximation.", "Our own correction for the longest sound waves, which phono3py's mesh samples poorly, gives 15% of the conductivity.", "The grains' walls are taken to scatter every phonon. The conductivity in grains includes 0.58 W/(m K) of tunnelling, which was calculated again with the walls' scattering added to the modes' widths. The values by axis within one grain include tunnelling.", "Tunnelling isn't calculated again for the mean values without four-phonon scattering and with one isotope of each element, but is held at 0.57 W/(m K).", "By the fitted force constants, the lowest optical mode at Γ is 101 cm⁻¹, with 38% of its kinetic energy on Co (25% on Co1 and 14% on Co2), 34% on V (18% on V2 and 14% on V3) and 28% on O; and the lowest mode of the waves that double the cell, at q = (0, 0, 1/2), is 61 cm⁻¹, with 38% of its kinetic energy on V (25% on V3 and 11% on V1), 35% on O and 27% on Co (27% on Co2). A mode can be low because its atoms are heavy, so these shares needn't show which atom is held most loosely.", "A separate calculation of its harmonic spectrum, by frozen waves, found no imaginary mode at its own wavevectors.", "The remaining notes are on the crystal's structure and ground state.", "The magnetic order is undecided, since the lowest states are too close to rank with confidence."]}, "run_times": {"this_property": ["Drawing of randomly displaced supercells: 8 s on 4 vCPUs (AMD EPYC).", "r²SCAN+U single point, 146 runs (spin-polarised): from 33 s (81 atoms, 2×2×2 k-mesh) to 12 min (135 atoms, 6 k-points) on 16 vCPUs, summing to 5.4 h.", "PBEsol+U single point (27 atoms, 36 k-points, spin-polarised): 16 s on 16 vCPUs (AMD EPYC).", "PBEsol+U single point, 2 runs (27 atoms, spin-polarised): 35 s (36 k-points) and 2.9 min (160 k-points) on 4 vCPUs (Intel Xeon 6975P-C).", "PBEsol+U search for the lowest filling of the orbitals (27 atoms, 12 k-points, spin-polarised, light settings): 12 min on 4 vCPUs (Intel Xeon Platinum 8488C).", "PBEsol+U relaxation (27 atoms, 36 k-points, spin-polarised, 7 steps): 63 s on 4 vCPUs (Intel Xeon 6975P-C).", "PBEsol+U single point with band energies (27 atoms, 160 k-points, bands at 131 k-points, spin-polarised): 6.9 min on 4 vCPUs (AMD EPYC 7R43).", "PBEsol+U single point with band energies (27 atoms, 160 k-points, bands at 52 k-points, spin-polarised): 4 s on one H100 GPU.", "PBEsol+U DFPT permittivity and Born charges with their ground state (27 atoms, 60 k-points, 160-point k-mesh for the field's response in a reduced basis, spin-polarised): 8.9 min on 32 vCPUs (Intel Xeon).", "phono3py and FourPhonon, phonon Boltzmann transport with three-phonon scattering and randomly sampled four-phonon processes, after a fit of force constants to given forces (27 atoms, 225 three-phonon q-points): 30 min on 16 vCPUs (AMD EPYC).", "Together these used 100 vCPU-hours and 4 s of an H100."]}}